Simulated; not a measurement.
{"formula": "Ba4Sn2F", "space_group": "I4/mmm", "property": "magnetic ground state among collinear orders", "method": {"name": "r²SCAN", "program": "dft", "known_error": "On metals with no moment on V to Ni or in an f shell in our tests, it told rightly whether a magnet has a net moment or is an antiferromagnet in 4 of 7, gave moments to 7 of 18 that have no magnetic order, and made weak magnets' moments several times too large. Its competing phases and elements may have used any of our builds. Put on one zero, their energies agreed within 0.13 meV per atom in nine of ten, but about one magnetic run in fifty ended in another state."}, "notes": ["The values leave out spin–orbit coupling."], "values": {"magnetic_order": "none", "kind_of_order_is_decided_in_this_method": true, "net_moment_μB_per_formula_unit": 0.0}, "structure": {"cell": {"a": 5.35, "c": 18.894}, "sites": [["Ba", "4c", 0, 0.5, 0], ["Ba", "4e", 0, 0, 0.1824], ["Sn", "4e", 0, 0, 0.3694], ["F", "2a", 0, 0, 0]], "relaxed_in": "r²SCAN", "starting_structure": "a calculated one from the Alexandria database"}, "ground_state": {"method": "r²SCAN", "program": "dft", "energy_above_hull_meV_per_atom": 83}, "notes_on_the_results": {"notes": ["No lower state came from starting with parallel or opposed spins."]}}